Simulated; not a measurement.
{"material": "amorphous As₃₃Se₆₇", "family": "infrared chalcogenide glasses", "design": {"base": "Se", "second": "As", "second_percent": 33, "third": null, "third_percent": 0, "fourth": null, "fourth_percent": 0}, "nominal_atomic_percent": {"As": 33.0, "Se": 67.0}, "method": "One cell of this glass, which learned potentials quenched from the melt and DFT then relaxed. One cell's values scatter about the glass's. The melts were cooled under a load, which was chosen to bring six trial glasses near their measured densities. So fast a quench leaves more disorder than a real glass has, and the composition may really crystallise or unmix. VASP then calculated the cells in r²SCAN+rVV10 at one k-point, without spin. A cell counts as relaxed if no force is over 0.15 eV/Å. A learned potential proposes how the ions follow a strain or a field, and directions in which it slides are pinned. That can leave one cell's modulus a fifth too high. The moduli are Voigt's averages, an upper bound. Neighbours are counted within 0.4 Å of the sum of their covalent radii but not across four-membered rings, and their means are over the atoms. The mean bond length averages each kind of bond's median. The formation energy is from the elements' crystals and molecules, whose runs had their own cutoff and k-meshes, with no correction. The electrons' responses are plain r²SCAN's. The spectrum is of independent electrons on a finer mesh, with the empty bands raised by HSE06's shift. Tauc's line is fitted where α is 100,000 to 400,000 per cm. The index is at 1550 nm, from that spectrum alone. The index leaves out the defects' absorption, below the Tauc gap or under 0.25 eV in r²SCAN. A nearly gapless cell's index can be a fifth from the others'.", "check_against_measurements": {"summary": "Against measurements on chalcogenide films and glasses, this method's mean error, and its root-mean-square error in a change, were: density 3% low and 4% (32 cases, and 1 with no value); Young's modulus 14% low and 20% (32 cases); index 7% high and 11% (18 cases); dielectric constant κ 4% high and 24% (8 cases, and 2 with no value); Tauc gap 22% low and 29% (27 cases). Over amorphous materials of all sorts, they were 1% high and 2% for 50 bond lengths, and 1% high and 13% for 53 coordination numbers. Between like materials the Tauc gap did no better than predicting no change. There were too few cases to judge dielectric constant κ. No formation energy or thermal conductivity was compared.", "properties": {"density": {"bar": "met", "least_change_taken_as_resolved": "10%"}, "Young's modulus": {"bar": "missed, with an error in a change of 20%, against a bar of 13% and 44% for predicting no change", "least_change_taken_as_resolved": "22%"}, "refractive index": {"bar": "missed, with an error in a change of 11%, against a bar of 3.5% and 22% for predicting no change", "least_change_taken_as_resolved": "13%"}, "mean bond length": {"bar": "missed, with an error in a change of 2.7% among films, against a bar of 2% and 22% for predicting no change", "least_change_taken_as_resolved": "4%"}, "mean coordination number": {"bar": "missed, with an error in a change of 13% (15% among films), against a bar of 10% and 69% for predicting no change", "least_change_taken_as_resolved": "17%"}}, "failed": {"Tauc gap, between like materials": "an error in a change of 29%, against a bar of 9% and 24% for predicting no change"}}, "atoms_in_the_cell": {"As": 34, "Se": 69}, "density_g_per_cm3": 4.353, "youngs_modulus_gpa": 12.865, "mean_coordination": 2.33, "mean_bond_length_angstrom": 2.413, "formation_energy_ev_per_atom": -0.026, "static_dielectric_constant": 9.509, "refractive_index": 2.717, "tauc_gap_ev": 1.614, "bulk_modulus_gpa": 12.499, "shear_modulus_gpa": 4.842, "electronic_dielectric_constant": 7.21, "hse06_gap_between_levels_at_gamma_ev": 1.908, "failures": [], "structure_from_the_learned_potential": {"cubic_cell_side_angstrom": 14.4, "positions_angstrom": {"As": [[4.095, 12.888, 0.482], [11.805, 12.92, 14.217], [3.092, 0.883, 3.165], [3.574, 1.626, 8.274], [7.436, 1.305, 2.778], [11.432, 13.002, 3.429], [9.944, 4.646, 5.665], [7.187, 4.285, 1.103], [0.415, 0.653, 1.069], [8.269, 0.66, 11.57], [9.408, 8.074, 12.362], [13.062, 0.7, 5.482], [8.883, 6.632, 3.407], [0.823, 5.543, 9.582], [2.206, 4.604, 14.392], [1.708, 9.579, 11.426], [9.822, 3.532, 13.411], [4.017, 9.404, 1.476], [6.655, 6.68, 10.9], [13.724, 9.811, 14.01], [3.908, 9.513, 5.177], [8.12, 12.489, 2.985], [11.674, 9.444, 6.043], [2.762, 1.734, 11.857], [8.049, 12.457, 7.738], [0.512, 8.91, 4.578], [4.578, 9.166, 9.304], [2.842, 6.748, 7.325], [6.502, 7.364, 5.711], [10.475, 12.383, 10.39], [0.845, 13.138, 12.278], [13.637, 5.745, 12.654], [10.5, 2.396, 8.939], [13.545, 13.447, 8.359]], "Se": [[14.394, 11.698, 6.976], [1.211, 0.41, 10.55], [9.232, 4.298, 9.738], [11.685, 0.199, 1.585], [4.349, 12.286, 8.165], [7.447, 3.472, 13.224], [8.642, 8.343, 5.07], [10.402, 1.453, 12.33], [13.582, 11.78, 0.997], [3.631, 3.177, 10.122], [2.526, 2.943, 6.503], [10.433, 5.022, 11.607], [13.328, 8.008, 1.171], [0.865, 14.308, 3.327], [5.901, 1.954, 7.729], [11.752, 3.799, 4.245], [7.762, 7.558, 8.94], [2.704, 1.479, 0.858], [1.708, 10.044, 13.802], [13.898, 3.559, 9.549], [5.7, 2.125, 5.412], [8.461, 8.183, 1.6], [5.505, 9.459, 3.387], [5.262, 12.576, 6.028], [9.431, 13.875, 4.514], [11.552, 14.212, 7.22], [6.334, 12.527, 9.503], [4.217, 14.194, 11.734], [12.093, 7.162, 5.392], [8.648, 12.701, 11.928], [12.843, 10.058, 4.042], [1.511, 6.454, 13.049], [8.814, 0.668, 9.224], [13.685, 2.816, 1.113], [5.47, 10.902, 0.256], [8.042, 14.053, 1.109], [9.509, 10.855, 8.771], [11.58, 10.644, 11.712], [3.899, 5.704, 1.394], [5.659, 14.252, 13.611], [3.851, 10.603, 11.115], [0.583, 0.381, 6.924], [0.502, 6.167, 7.289], [9.298, 2.665, 6.835], [13.299, 3.051, 5.819], [0.691, 4.508, 1.886], [9.369, 6.712, 14.359], [2.434, 8.968, 8.192], [10.109, 11.24, 2.411], [13.982, 3.398, 11.898], [2.069, 10.723, 4.173], [7.175, 5.83, 7.445], [4.821, 7.486, 0.177], [13.479, 6.914, 10.572], [4.318, 4.023, 5.399], [13.393, 9.733, 7.764], [10.083, 10.087, 13.453], [11.238, 5.915, 7.231], [5.611, 2.603, 1.833], [7.112, 8.739, 12.082], [0.845, 7.725, 2.453], [0.238, 11.387, 10.72], [4.623, 13.424, 2.793], [8.986, 3.103, 2.252], [6.661, 5.74, 3.951], [4.344, 7.014, 10.406], [13.067, 14.174, 12.553], [3.11, 7.19, 4.941], [6.986, 10.959, 6.145]]}}, "structure_relaxed_by_dft": {"cubic_cell_side_angstrom": 14.502, "positions_angstrom": {"As": [[4.125, 12.923, 0.435], [11.895, 12.972, 14.361], [3.146, 0.836, 3.147], [3.501, 1.737, 8.407], [7.508, 1.262, 2.769], [11.535, 13.084, 3.51], [10.029, 4.715, 5.681], [7.287, 4.256, 1.169], [0.439, 0.645, 1.041], [8.378, 0.747, 11.611], [9.42, 8.181, 12.448], [13.15, 0.794, 5.534], [8.888, 6.755, 3.378], [0.814, 5.611, 9.657], [2.322, 4.592, 0.056], [1.711, 9.642, 11.481], [9.949, 3.571, 13.518], [4.068, 9.445, 1.473], [6.676, 6.776, 10.897], [13.851, 9.825, 14.049], [3.905, 9.541, 5.231], [8.222, 12.553, 2.981], [11.725, 9.549, 6.016], [2.688, 1.625, 12.014], [8.11, 12.514, 7.826], [0.491, 8.913, 4.61], [4.598, 9.255, 9.347], [2.744, 6.812, 7.372], [6.51, 7.405, 5.75], [10.555, 12.525, 10.478], [0.749, 13.179, 12.372], [13.803, 5.744, 12.829], [10.574, 2.497, 8.976], [13.591, 13.559, 8.401]], "Se": [[14.42, 11.802, 6.994], [1.152, 0.35, 10.641], [9.316, 4.385, 9.855], [11.93, 0.15, 1.637], [4.426, 12.392, 8.168], [7.586, 3.486, 13.36], [8.65, 8.408, 5.094], [10.516, 1.5, 12.394], [13.734, 11.812, 0.912], [3.569, 3.153, 10.369], [2.539, 3.098, 6.6], [10.589, 5.041, 11.698], [13.443, 8.069, 1.158], [0.857, 14.493, 3.331], [5.84, 2.052, 7.965], [11.88, 3.855, 4.302], [7.796, 7.633, 8.919], [2.765, 1.414, 0.848], [1.739, 10.039, 13.868], [13.965, 3.646, 9.649], [5.733, 2.052, 5.634], [8.482, 8.292, 1.55], [5.499, 9.506, 3.423], [5.404, 12.707, 6.068], [9.495, 14.007, 4.485], [11.63, 14.41, 7.273], [6.35, 12.609, 9.58], [4.135, 14.177, 11.826], [12.119, 7.25, 5.391], [8.67, 12.877, 11.956], [12.96, 10.099, 4.035], [1.574, 6.462, 13.238], [8.935, 0.699, 9.254], [13.864, 2.86, 1.006], [5.508, 10.934, 0.221], [8.151, 14.116, 1.104], [9.596, 10.949, 8.893], [11.619, 10.779, 11.849], [4.05, 5.704, 1.416], [5.68, 14.246, 13.605], [3.848, 10.697, 11.142], [0.567, 0.38, 6.962], [0.381, 6.289, 7.392], [9.367, 2.739, 6.877], [13.399, 3.133, 5.922], [0.804, 4.423, 1.943], [9.393, 6.79, 14.429], [2.458, 9.078, 8.201], [10.24, 11.307, 2.481], [14.146, 3.401, 11.981], [2.051, 10.749, 4.262], [7.289, 5.867, 7.45], [4.869, 7.521, 0.176], [13.623, 6.976, 10.799], [4.418, 3.996, 5.497], [13.467, 9.792, 7.732], [10.093, 10.189, 13.555], [11.299, 6.008, 7.26], [5.702, 2.561, 1.777], [7.111, 8.819, 12.122], [0.84, 7.778, 2.455], [0.192, 11.431, 10.795], [4.626, 13.431, 2.764], [9.079, 3.054, 2.29], [6.675, 5.833, 3.938], [4.359, 7.098, 10.427], [13.101, 14.256, 12.65], [3.089, 7.229, 4.974], [7.08, 11.046, 6.194]]}}, "run_times": ["melt and quench on a learned NEP in LAMMPS, and an anneal on PET-MAD-S 1.6, 6 runs (97 to 103 atoms): 703 to 1,156 s each on 4 vCPUs (AMD EPYC, Intel Xeon).", "r²SCAN+rVV10 relaxation in VASP, 6 runs (97 to 103 atoms): 411 to 2,178 s each on 16 vCPUs (AMD EPYC, Intel Xeon).", "r²SCAN response to a field in VASP, 3 runs (97 to 103 atoms): 2,157 to 2,661 s each on 16 vCPUs (AMD EPYC).", "r²SCAN+rVV10 force constants in VASP, 3 runs (97 to 103 atoms): 577 to 978 s each on 16 vCPUs (AMD EPYC, Intel Xeon).", "r²SCAN+rVV10 elastic constants in VASP, 6 runs (97 to 103 atoms): 636 to 1,660 s each on 16 vCPUs (AMD EPYC, Intel Xeon).", "HSE06 levels in VASP, 4 runs (97 to 103 atoms): 193 to 288 s each on 16 vCPUs (AMD EPYC).", "r²SCAN optical spectrum in VASP, 4 runs (97 to 103 atoms): 385 to 780 s each on 16 vCPUs (AMD EPYC, Intel Xeon).", "r²SCAN response to a field in VASP, with no result: 65 s on 16 vCPUs (Intel Xeon)."]}